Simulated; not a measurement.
{"guest": "Mo", "face": "Ir(111)", "about": "Mo in place of Ir, from the face inwards. That bears on whether it gathers at the face of a growing film of Ir, or is buried in it. The face was cut from the crystal with a = 3.86 Å.", "method": "Plane-wave PAW DFT in VASP 6.6.1, with its usual datasets at 450 eV. rev-vdW-DF2 made the structures, from the proposals of the learned potential PET-MAD. RPBE, BEEF-vdW and r²SCAN+rVV10 are single points on those, with all lengths scaled to each one's own lattice. The face is an ideal one, in a small cell with no other defect, and energies are electronic unless they say otherwise. The slab is Ir54, 11.1 Å thick with its lowest 18 atoms held, in a cell of 0.58 nm² by 24.6 Å. Its k-mesh is 3×3 for structures and 4×4 shifted for energies, which are extrapolated from a Gaussian smearing of 0.2 eV, and have a dipole correction. The slab's runs have no spin, and each state was tested for a magnet from one start in rev-vdW-DF2. Against rev-vdW-DF2's, lengths are +0.7% in RPBE, +0.6% in BEEF-vdW, -0.4% in r²SCAN+rVV10. The guest is counted from solid Mo, and the atom that it replaces from solid Ir.", "search": "One Ir atom was replaced in each of 3 of its planes. At each site, PET-MAD relaxed 32 starts up to 1.5 Å off the site, and DFT the lowest one or two that stayed within 2.4 Å of it and left the other atoms on theirs. Any structure in which whole planes of the film had slid was set aside, even if lower, since these values are for the unfaulted film. The guest may be lower between the atoms, on top of the face, or where a neighbour has filled the site, none of which is sought here, and nor is any barrier.", "known_errors": ["Our check against measurements, mostly quoted ones, had only lone atoms in pure metals, with no halogen and only two on a lattice site. It added the interstitials' zero-point energies. For the deepest H's energy against the enthalpy of solution in the bulk, in 14 cases (H), rev-vdW-DF2 was off by a mean 0.11 eV (24% of their mean size), and by 21% in the changes between them, which met our mark. The first figure is 42% in RPBE, 52% in BEEF-vdW and 23% in r²SCAN+rVV10. For the face's state against the deepest, beside the enthalpy of segregation, in 15 cases (C, S, Si and H), rev-vdW-DF2 was off by a mean 0.29 eV (23% of their mean size), and by 56% in the changes between them, which missed our mark. The first figure is 25% in RPBE, 25% in BEEF-vdW and 30% in r²SCAN+rVV10. Those on a lattice site were off by 0.70 eV (50%) and 0.75 eV (79%), against measurements that we had marked beforehand as weak.", "In random samples, the differences between a case's states and tops moved by a mean 0.01 eV (1% of their mean size) and at most 0.10 eV, in 174 cases, with two more k-points each way in rev-vdW-DF2. Lone atoms' formation energies then moved by a mean 0.01 eV (1% of their mean size) and at most 0.14 eV, in 171 cases. The Bader charges' grid wasn't tested.", "Our DFT code, a second code with its own datasets, differed on the energies between states and tops by a mean 0.02 eV (1% of their mean size) and at most 0.14 eV, in 122 cases, and in r²SCAN+rVV10 by a mean 0.02 eV (1% of their mean size) and at most 0.15 eV, in 122 cases. It didn't repeat the formation energies.", "On lattice sites, a larger slab moved those differences in rev-vdW-DF2 by a mean 0.11 eV (13% of their mean size) and at most 0.53 eV, in 18 cases, and the formation energies by a mean 0.09 eV (5% of their mean size) and at most 0.59 eV, in 20 cases.", "Between the atoms, a larger slab moved those differences in rev-vdW-DF2 by a mean 0.08 eV (4% of their mean size) and at most 0.37 eV, in 9 cases, and the formation energies by a mean 0.05 eV (4% of their mean size) and at most 0.20 eV, in 9 cases.", "With three times the starts, on the same potential, 1 of 119 states and 1 of 15 tops were new or over 0.05 eV lower."], "sites": [{"site_under_the_outermost_atoms_Å": 0.0, "the_guest_lies": "in the site", "formation_energy_eV": {"rev-vdW-DF2": -0.85, "RPBE": -0.77, "BEEF-vdW": -0.74, "r²SCAN+rVV10": -0.89, "range": "0.15 eV, 18% of their mean size", "signs": "agree"}, "energy_over_that_at_4.4_Å_eV": {"rev-vdW-DF2": 0.42, "RPBE": 0.46, "BEEF-vdW": 0.48, "r²SCAN+rVV10": 0.43, "range": "0.06 eV, 13% of their mean size", "signs": "agree"}, "in_rev-vdW-DF2": {"move_off_the_site_Å": 0.01, "height_over_the_clean_face's_outermost_atoms_Å": -0.01, "nearest_neighbours_Å": {"Ir": [2.64, 2.64, 2.64, 2.72, 2.72, 2.72, 2.72, 2.72, 2.72]}, "bader_charge_e": 1.01, "largest_move_of_a_film_atom_Å": 0.04, "it_and_its_neighbours_Å": "Mo 0.00 0.00 -0.01; Ir -1.35 0.78 -2.14; Ir 1.35 0.78 -2.14; Ir 0.00 -1.56 -2.14; Ir -1.37 -2.35 0.01; Ir 1.37 -2.35 0.01; Ir 1.35 2.36 0.01; Ir 2.72 -0.01 0.01; Ir -2.72 -0.01 0.01; Ir -1.35 2.36 0.01"}}, {"site_under_the_outermost_atoms_Å": 2.2, "the_guest_lies": "in the site", "formation_energy_eV": {"rev-vdW-DF2": -1.72, "RPBE": -1.68, "BEEF-vdW": -1.67, "r²SCAN+rVV10": -1.82, "range": "0.15 eV, 9% of their mean size", "signs": "agree"}, "energy_over_that_at_4.4_Å_eV": {"rev-vdW-DF2": -0.44, "RPBE": -0.45, "BEEF-vdW": -0.45, "r²SCAN+rVV10": -0.5, "range": "0.06 eV, 13% of their mean size", "signs": "agree"}, "in_rev-vdW-DF2": {"move_off_the_site_Å": 0.06, "height_over_the_clean_face's_outermost_atoms_Å": -2.12, "nearest_neighbours_Å": {"Ir": [2.64, 2.64, 2.64, 2.69, 2.69, 2.69, 2.69, 2.69, 2.69, 2.76, 2.76, 2.76]}, "bader_charge_e": 1.16, "largest_move_of_a_film_atom_Å": 0.04, "it_and_its_neighbours_Å": "Mo 0.00 0.00 -2.12; Ir -1.34 -0.77 0.01; Ir 0.00 1.55 0.01; Ir 1.34 -0.78 0.01; Ir -1.35 2.33 -2.18; Ir 1.35 2.33 -2.18; Ir 2.69 0.00 -2.18; Ir -2.69 0.00 -2.18; Ir -1.34 -2.33 -2.18; Ir 1.35 -2.33 -2.18; Ir -1.36 0.78 -4.40; Ir 0.00 -1.57 -4.40; Ir 1.36 0.78 -4.40"}}, {"site_under_the_outermost_atoms_Å": 4.4, "the_guest_lies": "in the site", "formation_energy_eV": {"rev-vdW-DF2": -1.28, "RPBE": -1.24, "BEEF-vdW": -1.22, "r²SCAN+rVV10": -1.32, "range": "0.10 eV, 8% of their mean size", "signs": "agree"}, "in_rev-vdW-DF2": {"move_off_the_site_Å": 0.01, "height_over_the_clean_face's_outermost_atoms_Å": -4.39, "nearest_neighbours_Å": {"Ir": [2.7, 2.7, 2.7, 2.7, 2.7, 2.7, 2.71, 2.72, 2.72, 2.72, 2.72, 2.72]}, "bader_charge_e": 1.1, "largest_move_of_a_film_atom_Å": 0.04, "it_and_its_neighbours_Å": "Mo 0.00 0.00 -4.39; Ir 1.35 2.34 -4.39; Ir 2.70 0.00 -4.39; Ir 1.35 -2.34 -4.39; Ir -1.35 2.34 -4.39; Ir -2.70 0.00 -4.39; Ir -1.35 -2.34 -4.39; Ir 0.00 1.57 -2.17; Ir 1.36 -0.78 -2.17; Ir -1.36 -0.78 -2.17; Ir -1.36 0.78 -6.62; Ir 0.00 -1.57 -6.62; Ir 1.36 0.78 -6.62"}}], "run_times": ["rev-vdW-DF2 single points on a crystal at several volumes in VASP, 2 runs (1 atoms): 353 to 359 s each on 16 vCPUs (AMD EPYC).", "RPBE single points on a crystal at several volumes in VASP, 2 runs (1 atoms): 25 to 35 s each on 16 vCPUs (AMD EPYC).", "BEEF-vdW single points on a crystal at several volumes in VASP, 2 runs (1 atoms): 226 to 420 s each on 16 vCPUs (AMD EPYC, Intel Xeon).", "r²SCAN+rVV10 single points on a crystal at several volumes in VASP, 2 runs (1 atoms): 80 to 94 s each on 16 vCPUs (AMD EPYC).", "a search with the learned potential PET-MAD, 4 runs (54 atoms): 44 to 49 s each on 16 vCPUs (AMD EPYC).", "rev-vdW-DF2 relaxation of a slab in VASP, with the learned potential PET-MAD choosing the steps, 5 runs (54 atoms): 746 to 1,068 s each on 16 vCPUs (AMD EPYC).", "rev-vdW-DF2 single point on a slab in VASP, with Bader's charges by critic2, 4 runs (54 atoms): 440 to 648 s each on 16 vCPUs (AMD EPYC).", "RPBE, BEEF-vdW and r²SCAN+rVV10 single points on a slab in VASP, 4 runs (54 atoms): 1,454 to 2,127 s each on 16 vCPUs (AMD EPYC).", "rev-vdW-DF2 test for spin in VASP, 4 runs (54 atoms): 1,382 to 1,667 s each on 16 vCPUs (AMD EPYC, Intel Xeon)."]}